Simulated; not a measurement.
{"step": "SiI2OCH(CH2N(CH3)2)(CH3)* → SiIOCH(CH2N(CH3)2)(CH3)* + I*", "face": "δ-Ni₂Si(100)", "about": "Part of a network of reactions for the thermal atomic layer deposition of Ni2Si on itself. The slab was cut from the crystal at rev-vdW-DF2's lattice (a = 5.016, b = 3.715, c = 7.040 Å), and is 6.9 Å thick, with its lowest 44% of atoms held and Ni outermost. In rev-vdW-DF2 it had the lowest surface energy, by only 1 to 3%, of 57 endings of 9 low-index faces that aren't polar, each in its smallest cell, at chemical potentials midway between those of the film's equilibria with its two neighbouring solids. In rev-vdW-DF2's tests of this slab with Cl, CO and an adatom, a finer k-mesh than the energies' moved an energy of adsorption by up to 0.007 eV (0.5%), a wider cell (where the site was the same) by 0.009 eV (0.7%), and more held layers by 0.07 eV (5.0%), where the percentages are of those energies' mean size. The film is taken to be this form of the crystal, though it may grow in another, or be amorphous.", "method": "Plane-wave PAW DFT in our DFT code. rev-vdW-DF2 made the structures and vibrations, from starts that learned potentials proposed, and r²SCAN+rVV10, optB88-vdW and RPBE are single points on those structures. optB88-vdW is close kin to rev-vdW-DF2, so their agreement shows little, and RPBE has no dispersion, so it binds large fragments too weakly. A star marks what is adsorbed. Each fragment is alone in its cell on a clean face, where a film that grows is crowded and rough. Energies are electronic, with no zero-point energy unless they say so. The slab is Ni72Si36, with its lowest 48 atoms held, in a cell of 1.57 nm² by 25 Å, with a dipole correction. Its k-mesh is 2×2 shifted for structures and 2×2 shifted for energies, which are extrapolated from a Gaussian smearing of 0.2 eV. Each energy had a search for lower electronic states. rev-vdW-DF2's also tested for a magnet, and the other methods have spin only where it found one. Wavenumbers are with the slab held still, so by the reduced mass the stretch of a bond to one of its atoms is too low, by up to about half where that atom is much the lighter. Reactants and products are each at their lowest found, and apart, from runs that aren't among those timed here. Atoms count as bonded within 1.22 times the sum of their covalent radii plus 0.1 Å, and hollows of different stacking aren't told apart.", "search": "The learned potential PET-MAD began 18 scans and 40 guesses with the bonds half made, and refined the lowest, which it also tried at 24 other places. Another learned potential climbed from 32 copies of the lowest tops. DFT tried 2 of the lowest paths, and a lower one may exist. Moves between sites and conformers are taken to be faster than the step. One calculator jumped between all these structures, which is the likely cause of any warning on its trajectory's energy.", "known_errors": ["Against 15 barriers of small molecules on Ru, Rh, Ir and NiAl, derived from measurements (three are those of functionals that match molecular beams, one of them RPBE), the mean absolute error was 0.41 eV (46% of the mean size) in rev-vdW-DF2, 0.50 (55%) in r²SCAN+rVV10, 0.35 (39%) in optB88-vdW and 0.16 (18%) in RPBE. On average rev-vdW-DF2 put the 7 from the gas 0.56 eV (77%) too low, the 5 splittings on the surface 0.29 eV (31%) too low and the 3 recombinations 0.28 eV (22%) too high. In rev-vdW-DF2, 29 differences between them of over 0.2 eV (0.87 on average) were 58% off, and 86% had the right sign. So rev-vdW-DF2 missed our pass mark (0.2 eV and 25%, with differences under 50% off and 85% right in sign). RPBE met it. Trends between faces are barely tested. No measured case had a halogen, a precursor or a large ligand, or was on Mo or a silicide.", "A random 162 steps were searched again on PET-MAD alone, about three times as hard and from another seed. In rev-vdW-DF2 its top was over 0.1 eV lower (about 14% of a typical barrier) in 24, and that much higher in 11. Only 10 of the lower ones were converged saddles that lead to the products, and those were at most 0.5 eV lower.", "As a test of the program alone, VASP made r²SCAN+rVV10 single points on the same structures for 1099 steps of smaller fragments without spin. Its barriers differed from our DFT code's by a mean 0.004 eV (0.6% of their mean size), and by at most 0.03."], "outcome": "The top is a saddle that was converged on DFT's forces, with a negative curvature along its mode. DFT relaxations from its two sides gave the structures before and after it. Those could stop at 0.05 eV/Å, so either may be a shelf and no true minimum.", "top_above_the_reactants_eV": {"rev-vdW-DF2": 0.14, "r²SCAN+rVV10": 0.18, "optB88-vdW": 0.12, "RPBE": 0.14, "range": "0.06 eV, 41% of their mean size (0.06 eV without RPBE)"}, "reaction_energy_eV": {"rev-vdW-DF2": -0.48, "r²SCAN+rVV10": -0.48, "optB88-vdW": -0.45, "RPBE": -0.55, "range": "0.10 eV, 20% of their mean size (0.03 eV without RPBE)", "signs": "agree"}, "rates": {"about": "By transition-state theory, at kT/h over the highest in free energy of the top and the two sides, with no tunnelling, diffusion or count of equivalent paths. Where two fragments meet, a constant is per site, and is to be multiplied by both coverages. The adsorbate's atoms vibrate harmonically on a rigid slab, with imaginary modes and those under 50 cm⁻¹ raised to that, which understates the entropy of what is loosely bound.", "°C": [200, 300, 400], "forward": {"rev-vdW-DF2_zero_point_change_to_the_top_eV": -0.01, "rev-vdW-DF2_prefactor_over_the_top_at_300_°C_per_s": "2.0e+12", "log10_rate_constant_per_s": {"rev-vdW-DF2": [10.9, 11.1, 11.3], "r²SCAN+rVV10": [10.4, 10.8, 11.0], "optB88-vdW": [11.0, 11.3, 11.4], "RPBE": [10.9, 11.1, 11.3], "range": [0.6, 0.5, 0.4], "range_without_RPBE": [0.6, 0.5, 0.4]}}, "backward": {"rev-vdW-DF2_zero_point_change_to_the_top_eV": -0.01, "rev-vdW-DF2_prefactor_over_the_top_at_300_°C_per_s": "1.6e+12", "log10_rate_constant_per_s": {"rev-vdW-DF2": [5.7, 6.9, 7.7], "r²SCAN+rVV10": [5.3, 6.5, 7.4], "optB88-vdW": [6.2, 7.3, 8.0], "RPBE": [5.0, 6.3, 7.2], "range": [1.2, 1.0, 0.8], "range_without_RPBE": [0.9, 0.8, 0.6]}}}, "in_rev-vdW-DF2": {"apart": {"SiI2OCH(CH2N(CH3)2)(CH3)*": "N to 1 Ni; Si to 2 Ni; I to 2 Ni; I to 1 Ni", "SiIOCH(CH2N(CH3)2)(CH3)*": "N to 1 Ni; Si to 2 Ni and 1 Si; I to 2 Ni", "I*": "I to 2 Ni"}, "along_the_path": {"before": {"eV_against_the_top_on_the_structures_mesh": -0.14, "parting_Si20–I22_Å": 2.66, "bonded": "N to 1 Ni; Si to 2 Ni; I to 2 Ni; I to 1 Ni"}, "top": {"eV_against_the_top_on_the_structures_mesh": 0.0, "parting_Si20–I22_Å": 3.33, "bonded": "N to 1 Ni; Si to 2 Ni and 1 Si; I to 2 Ni; I to 1 Ni"}, "after": {"eV_against_the_top_on_the_structures_mesh": -0.06, "parting_Si20–I22_Å": 3.79, "bonded": "N to 1 Ni; Si to 2 Ni; I to 2 Ni; I to 1 Ni and 1 Si"}}, "at_the_top": {"bonds_to_the_slab_Å": {"N10–Ni(s)": [2.1], "Si20–Ni(s)": [2.16, 2.33], "Si20–Si(s)": [2.92], "I21–Ni(s)": [2.65, 2.68], "I22–Ni(s)": [2.52]}, "own_bonds_Å": {"C1–C5": 1.52, "C5–C7": 1.53, "C7–N10": 1.5, "N10–C11": 1.49, "N10–C15": 1.49, "C5–O19": 1.46, "O19–Si20": 1.66, "Si20–I21": 2.69}, "bader_charge_e": 0.09, "bader_charges_e": {"C1": 0.03, "C5": 0.44, "C7": 0.29, "N10": -0.91, "C11": 0.29, "C15": 0.28, "O19": -1.32, "Si20": 1.39, "I21": -0.26, "I22": -0.34}, "work_function_eV": {"clean": 4.96, "with_it": 4.34}, "d_band_centre_of_the_bonded_atoms_when_clean_eV": -1.46, "largest_move_of_a_slab_atom_Å": 0.5, "wavenumbers_cm-1": "32i 25 50 56 65 76 88 95 117 119 149 174 205 211 220 235 256 294 299 316 337 343 431 456 509 523 707 819 873 889 909 964 983 1020 1081 1087 1111 1136 1164 1204 1271 1285 1333 1353 1368 1383 1397 1412 1420 1422 1433 1436 1440 1446 2881 2891 2897 2916 2944 2966 2980 3008 3015 3017 3047 3063", "structure_Å": "C1 0.00 0.00 3.04; H2 0.11 -0.15 4.13; H3 -0.70 -0.75 2.65; H4 -0.44 0.99 2.86; C5 1.34 -0.14 2.34; H6 1.19 0.02 1.26; C7 2.31 0.93 2.86; H8 1.76 1.88 2.77; H9 2.49 0.75 3.94; N10 3.65 1.17 2.22; C11 4.53 -0.01 2.47; H12 4.54 -0.24 3.56; H13 4.17 -0.88 1.92; H14 5.55 0.23 2.14; C15 4.24 2.34 2.93; H16 5.25 2.52 2.53; H17 3.63 3.23 2.75; H18 4.31 2.13 4.01; O19 1.83 -1.50 2.54; Si20 1.65 -2.66 1.37; I21 3.65 -4.33 2.05; I22 -0.59 -4.90 2.42; Ni(s) 3.75 1.71 0.19; Si(s) 2.34 -4.05 -1.10; Ni(s) 1.45 -2.00 -0.68; Ni(s) 0.15 -4.00 0.19; Ni(s) 4.56 -3.94 -0.44; Ni(s) 3.19 -6.02 0.05"}}, "notes": ["Whatever has over nine atoms other than H is in a wider cell than the rest. Each energy is taken against its own cell's clean slab."], "run_times": ["a search for a fragment's poses with the learned potential PET-MAD (130 atoms): 1,425 s on 16 vCPUs (AMD EPYC).", "a search for a step's saddles with the learned potential PET-MAD (130 atoms): 1,132 s on 16 vCPUs (AMD EPYC).", "rev-vdW-DF2 search for a saddle and its ends in our DFT code, with the learned potential PET-MAD choosing the steps (130 atoms): 1,095 s on 16 vCPUs (AMD EPYC).", "rev-vdW-DF2 relaxation of a slab in our DFT code (108 atoms): 70 s on 16 vCPUs (AMD EPYC).", "rev-vdW-DF2 single point on a slab in our DFT code, with a search for lower electronic states, 3 runs (108 to 130 atoms): 65 to 739 s each on 16 vCPUs (AMD EPYC).", "r²SCAN+rVV10 single point on a slab in our DFT code, with a search for lower electronic states, 2 runs (108 to 130 atoms): 272 to 349 s each on 16 vCPUs (AMD EPYC).", "optB88-vdW single point on a slab in our DFT code, with a search for lower electronic states, 2 runs (108 to 130 atoms): 68 to 76 s each on 16 vCPUs (AMD EPYC).", "RPBE single point on a slab in our DFT code, with a search for lower electronic states, 2 runs (108 to 130 atoms): 68 to 70 s each on 16 vCPUs (AMD EPYC).", "searches for saddles and their ends with a learned potential, and not DFT (130 atoms): 35 s on one shared H100.", "rev-vdW-DF2 force constants of an adsorbate by finite differences in our DFT code, 4 runs (130 atoms): 908 to 2,847 s each on 16 vCPUs (AMD EPYC, Intel Xeon)."]}